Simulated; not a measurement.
{"formula": "La3SbS6", "space_group": "Cmc2_1", "property": "surface energy and band edges", "of": {"face": "(1 3 1)", "terminations": ["S, with S at 0.91 Å beneath it as cut", "S, with 2 S at 0.58 Å and S at 1.16 Å beneath it as cut"]}, "method": {"name": "r²SCAN+rVV10 on a slab", "program": "dft"}, "notes": ["The cut isn't flat, but goes round some atoms.", "The slab's two sides differ, so its energy and stress are their means, and any pair of numbers is in the order of the terminations.", "The slab is bare and stoichiometric. A learned potential (PET-OMat) chose its cut.", "The values leave out spin–orbit coupling.", "The remaining notes are on the crystal's structure and ground state.", "The gap in r²SCAN+rVV10 is typically 20 to 30% too narrow, by our tests."], "caution": "Some of these results are doubtful; see the notes after them.", "structure": {"cell": {"a": 11.065, "b": 13.846, "c": 7.078}, "sites": [["La", "4a", 0, 0.0998, 0], ["La", "8b", 0.186, 0.3979, 0.0814], ["Sb", "4a", 0, 0.326, 0.6091], ["S", "4a", 0, 0.2699, 0.2306], ["S", "4a", 0, 0.4849, 0.8358], ["S", "8b", 0.162, 0.2412, 0.7846], ["S", "8b", 0.1638, 0.024, 0.2892]], "relaxed_in": "r²SCAN+rVV10", "starting_structure": "a calculated one from the Alexandria database", "slab": {"atoms": 100, "thickness_A": 18.2, "surface_cell": {"a": 11.34, "b": 13.13, "gamma": 94.3}}}, "values": {"mean_surface_energy_J_per_m2": null, "ionisation_energy_eV": null, "electron_affinity_eV": null}, "ground_state": {"method": "r²SCAN+rVV10", "program": "dft", "energy_above_hull_meV_per_atom": 49, "magnetic_order": "none"}, "notes_on_the_results": {"notes": ["As cut, the slab has an electric field inside, from a polar cut or from charge that passes between its sides, and it wasn't relaxed. Another termination of this face needn't have one. Such a field tilts a slab's levels, and makes its energy depend on its thickness. So its figures are unreliable, and none is given as a value.", "The cut breaks 8.8 La–S (2.82 to 3.18 Å) and 2.0 Sb–S (2.48 to 2.79 Å) bonds per nm², besides 1.3 Sb–S (3.26 Å) contacts, for the two new faces together."], "on_the_method": {"known_error": "None applies, since it gives no value."}}, "run_times": {"this_property": ["The learned potential PET-OMat, first guess at the structure, which DFT may not use (20 atoms): 9 s on 4 vCPUs (AMD EPYC).", "The learned potential PET-OMat, screening and relaxations of candidate slabs, 5 runs (at most 128 atoms): from 61 s (1 face) to 10 min (13 faces) on 16 vCPUs (AMD EPYC), summing to 20 min.", "r²SCAN+rVV10 single point, 15 runs: from 11 s (20 atoms, 60 k-points) to 7.6 min (100 atoms, 25 k-points, cell with vacuum) on 16 vCPUs (AMD EPYC), summing to 25 min.", "r²SCAN+rVV10 single point, 4 runs (20 atoms): from 18 s (3×3×3 k-mesh) to 38 s (28 k-points) on 4 vCPUs (AMD EPYC), summing to 2.0 min.", "r²SCAN+rVV10 single point (200 atoms, 15 k-points, cell with vacuum): 22 min on 32 vCPUs (Intel Xeon).", "r²SCAN+rVV10 relaxation in a fixed cell, 4 runs (cell with vacuum): from 27 s (40 atoms, 6 k-points, 6 steps) to 3.8 min (60 atoms, 8 k-points, 7 steps) on 16 vCPUs (AMD EPYC), summing to 6.0 min.", "r²SCAN+rVV10 single point with band energies (60 atoms, 12 k-points, bands at 14 k-points, cell with vacuum): 96 s on 16 vCPUs (AMD EPYC).", "r²SCAN+rVV10 single point with band energies, 2 runs (20 atoms, bands at 1 k-point): 15 s (16 k-points) and 19 s (3×3×3 k-mesh) on 4 vCPUs (AMD EPYC).", "HSE06 single point with band energies (20 atoms, 16 k-points, bands at 4 k-points): 1.9 min on 16 vCPUs (Intel Xeon).", "HSE06 single point (40 atoms, 6 k-points, cell with vacuum): 2.2 min on 16 vCPUs (AMD EPYC).", "Together these used 27 vCPU-hours.", "These runs were for 7 cuts of its faces together."]}}